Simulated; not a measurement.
{"material": "amorphous Ti₆₂N₂₆Zn₁₂", "nominal_atomic_percent": {"N": 26.0, "Ti": 62.0, "Zn": 12.0}, "how_its_cells_were_made": "The learned potential PET-MAD-S 1.6 cooled 6 melts of about 100 atoms (starting temperature 2800 to 3200 K) at 65 to 540 K/ps, with its pressure corrected to DFT's, to 45% of their starting temperature, and then to 300 K in a few ps. VASP, in r²SCAN at one k-point, without spin, then relaxed each glass's atoms and volume at 0 K. Springs keep nitrogen atoms from pairing while a cell is hot, so a real melt might lose that nitrogen as gas. So fast a quench leaves more disorder than a real glass has, and the composition may really crystallise or unmix.", "cell": "Number 4 of 6. One cell's values scatter about the glass's.", "atoms_in_the_cell": {"N": 26, "Ti": 62, "Zn": 12}, "structure": {"method": "A learned potential's quench, relaxed in r²SCAN by VASP.", "cubic_cell_side_angstrom": 11.062, "positions_angstrom": {"N": [[3.57, 4.01, 8.87], [2.08, 9.25, 10.79], [7.27, 1.53, 5.49], [7.44, 7.52, 1.09], [9.39, 3.47, 3.18], [6.88, 6.6, 4.03], [9.45, 2.42, 6.97], [0.83, 9.79, 3.26], [10.24, 7.91, 1.95], [2.32, 2.52, 6.57], [5.68, 10.24, 5.01], [9.73, 7.38, 4.72], [3.58, 5.03, 5.84], [2.34, 8.62, 5.21], [1.71, 7.42, 2.11], [8.06, 3.15, 0.42], [5.89, 4.0, 4.91], [0.82, 1.13, 8.31], [1.05, 6.03, 4.53], [9.91, 8.76, 9.38], [7.41, 5.74, 9.71], [9.01, 0.27, 8.99], [3.5, 0.22, 9.6], [1.0, 1.08, 4.42], [2.35, 3.46, 3.61], [6.56, 9.66, 10.08]], "Ti": [[0.35, 1.7, 6.31], [3.26, 5.77, 7.69], [3.89, 2.22, 10.05], [1.72, 3.15, 8.42], [10.33, 0.1, 3.9], [5.61, 0.76, 6.24], [0.43, 2.7, 3.29], [7.52, 4.62, 3.55], [6.94, 9.67, 0.9], [7.09, 3.48, 6.41], [8.21, 6.56, 5.67], [2.38, 5.07, 10.3], [5.32, 10.66, 8.94], [2.74, 8.84, 3.21], [0.7, 8.11, 9.77], [3.36, 2.44, 2.0], [4.13, 4.37, 3.88], [9.27, 8.14, 0.28], [8.34, 1.85, 2.23], [6.62, 7.57, 10.26], [6.23, 3.45, 1.15], [8.43, 0.68, 7.07], [5.35, 4.7, 9.69], [8.12, 9.47, 8.84], [7.69, 1.21, 10.4], [4.57, 10.98, 3.4], [1.68, 4.26, 5.47], [1.33, 10.33, 5.25], [6.73, 6.06, 7.89], [10.87, 10.28, 8.04], [2.75, 0.67, 7.63], [3.07, 9.28, 8.99], [9.27, 6.79, 8.83], [8.99, 2.43, 4.88], [2.89, 7.47, 0.61], [8.01, 3.82, 9.53], [9.81, 3.82, 1.25], [1.83, 0.34, 2.58], [3.88, 9.72, 5.91], [7.51, 10.86, 4.3], [1.47, 0.38, 10.13], [8.53, 7.56, 2.98], [0.27, 7.82, 3.61], [5.96, 6.56, 2.15], [4.2, 3.36, 6.92], [11.03, 6.73, 6.17], [0.7, 9.22, 1.27], [9.92, 4.35, 7.01], [1.72, 8.25, 7.12], [5.53, 5.84, 5.5], [3.53, 10.45, 0.53], [5.87, 8.35, 4.31], [2.88, 6.75, 5.08], [2.88, 1.74, 4.79], [10.22, 5.14, 4.05], [1.85, 5.39, 2.7], [10.14, 1.93, 8.9], [8.01, 5.58, 0.53], [6.0, 2.31, 3.97], [9.52, 9.26, 5.7], [9.93, 10.5, 10.58], [0.12, 6.36, 0.95]], "Zn": [[6.12, 2.17, 8.52], [4.84, 8.78, 1.93], [5.7, 0.96, 1.31], [4.27, 7.07, 9.58], [10.79, 1.2, 1.12], [6.89, 9.24, 6.6], [9.06, 10.34, 1.93], [1.26, 2.96, 0.3], [10.61, 4.49, 9.89], [4.09, 4.94, 1.13], [4.87, 7.88, 7.33], [0.77, 5.76, 8.31]]}}, "density": {"method": "The volume that VASP's r²SCAN gave after the learned potential's quench.", "known_error": "Against 31 measured amorphous metals it was 3% high on average, and its root-mean-square error in a change was 9%.", "g_per_cm3": 5.05}, "resistivity": {"method": "Calculated by the Kubo–Greenwood formula, in r²SCAN without spin, by our plane-wave PAW DFT code, at 500 eV on a shifted 3×3×3 mesh. The formula's delta function is broadened to a half-width of 0.1 eV at 1/e of its height. The conductivity is averaged over the axes. The structure is VASP's relaxed one, with no thermal motion, so the temperature enters only by the Fermi function. Spin–orbit coupling, localisation beyond the cell, and a real sample's impurities, voids and surfaces are left out.", "known_error": "It narrowly missed our bar on 93 measured amorphous metals with under 40% of Mn, Fe and Co. It was about 10% low on average, and the root-mean-square error of the logarithm was 26% (32% among films), against 53% for one constant. By a split made afterwards, the 71 that are based on transition metals give 21% against 28%, with 83% of clearly different pairs in the right order, where our bar is 85%. All ten that measure over 300 µΩ cm came out at 0.4 to 0.7 of that. Only one of the 93 held nitrogen, and none was a boride or phosphide of an early transition metal.", "at_300_k_microohm_cm": 225.0, "at_other_broadenings_microohm_cm": {"0.05 eV": 253.0, "0.2 eV": 221.0, "0.4 eV": 212.0}, "notes_on_the_results": {"cautions": ["The ten checked alloys that were calculated at over 200 µΩ cm came out at 0.5 to 1.4 of their measured values, and mostly too low."]}}, "density_of_states": {"method": "Our sums over the same levels, in r²SCAN without spin, by our plane-wave PAW DFT code, each broadened by exp(−x²/s²) with s = 0.15 eV, and counting both spins.", "known_error": "It wasn't checked against measurements. A measured Sommerfeld coefficient is larger than the bare one, by the electrons' coupling to vibrations and spins.", "at_the_fermi_level_per_ev_and_atom": 0.67}, "run_times": ["r²SCAN ground state and Kubo–Greenwood sums in our DFT code (100 atoms): 175 s on 16 vCPUs (AMD EPYC)."]}